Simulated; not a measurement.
{"material": "InAs₀.₆₂₅P₀.₂₅Sb₀.₁₂₅/Hg₀.₃₁₂₅Zn₀.₆₈₇₅Te on GaSb(110)", "family": "junctions between semiconductors of different families", "design": {"substrate": "GaSb", "face": "110", "first": "InAs0.625P0.25Sb0.125", "second": "Hg0.3125Zn0.6875Te"}, "junction": "InAs₀.₆₂₅P₀.₂₅Sb₀.₁₂₅/Hg₀.₃₁₂₅Zn₀.₆₈₇₅Te on GaSb(110)", "substrate": "GaSb", "face": "110", "method": "VASP. Each layer is strained to the substrate's lattice and relaxed in r²SCAN+rVV10. Its band edges are HSE06's, plus the shift that spin–orbit coupling gives the valence edge in r²SCAN. A superlattice of the two, relaxed in r²SCAN, lines them up. An alloy's conduction edge is the centre of its lowest unfolded valley. Its valence edge comes from the centre of its cell's three top levels, split again by the standard three-band formula, with its parents' calculated splitting under this strain and the cell's own strength of spin–orbit coupling.", "check_against_measurements": {"summary": "Against 14 measured junctions between families, the barrier for holes missed by 0.38 eV on average and by up to 0.75. Ten have germanium or its tin alloy as one side, six of them from one laboratory, and all ten steps came out too large in size. Only two join a III–V to a II–VI, and both came out about 0.2 eV too small. The other two, with silicon and copper chloride, came out 0.6 eV too small, and silicon-rich layers were left out of these rules after that was seen. Ten were measured on (001), where the offset depends on the interface's make-up, and all were calculated on (110). Barriers for electrons missed by 0.34 on average, their changes were no better than predicting none, and the gaps weren't scored.", "properties": {"barrier for holes": {"bar": "missed, with values 0.38 eV off on average against a bar of 0.34, though its error in a change is 0.17 where predicting no change has 0.49", "least_change_taken_as_resolved": "0.65 eV"}}, "failed": {"barrier for electrons": "an error in a change of 0.34 eV, against a bar of 0.17 and 0.33 for predicting no change"}}, "limits": "The atoms are at rest and the interfaces abrupt. Each layer is taken as coherent and uniform, whether or not it could be grown so. This method's gaps are mostly too small, by up to about 0.3 eV in cubic III–V compounds, 0.5 in cubic II–VI ones and 0.9 in ZnO, so it can close a narrow gap that is really open. Real interfaces between families mix and dope each other, which is left out. Against the centre of the top levels in cells of 256 atoms, in r²SCAN without spin–orbit coupling, an alloy's valence edge was mostly within 0.04 eV, but up to 0.12 too low in alloys of very unlike anions, whose highest, partly localised level lay up to 0.18 above it. The small cell also mixes the valleys, so the conduction edge can lie 0.3 eV above the cell's lowest level, and is then uncertain by about 0.1.", "definition": "A barrier is the step in energy that a carrier meets in passing from the first layer into the second, as the mean of the superlattice's two interfaces. For electrons it is the second layer's conduction edge less the first's, and for holes the first layer's valence edge less the second's.", "barriers_eV": {"HSE06": {"electrons": 0.95, "holes": -0.004}, "HSE06 with spin–orbit coupling": {"electrons": 0.95, "holes": -0.136}}, "alignment_as_calculated": "of type II, with electrons in the first layer and holes in the second, whose edges lie 0.17 eV apart (within the method's error of touching), though its smaller barrier is near enough to zero for the method's error to change the type", "first_layer": {"material": "InAs0.625P0.25Sb0.125", "cell": "one special quasirandom structure of 32 atoms", "unstrained_a_by_Vegards_law_A": 6.091, "mean_strain_in_plane_percent": 0.3, "strain_along_growth_axis_percent": -0.21, "mean_tensile_stress_in_plane_GPa": 0.4, "mean_bond_lengths_A": {"In–As": 2.642, "In–P": 2.58, "In–Sb": 2.767}, "band_gap_eV": {"HSE06": 0.417, "HSE06 with spin–orbit coupling": 0.309}, "HSE06_valleys_above_conduction_edge_eV": {"Γ": [0.0], "L": [1.08, 1.08, 1.12, 1.12], "X": [1.62, 1.62, 1.61], "Δ": [1.67, 1.67, 1.67]}, "splitting_of_top_two_valence_bands_from_its_parents_under_this_strain_eV": 0.022, "small_cells_own_highest_level_above_the_valence_edge_eV": 0.023, "structure_before_relaxing": {"cell_A": [[8.639, 0.0, 0.0], [0.0, 12.218, 0.0], [0.0, 0.0, 8.599]], "symbols": ["In", "As", "In", "As", "In", "As", "In", "As", "In", "As", "In", "As", "In", "As", "In", "Sb", "In", "As", "In", "As", "In", "As", "In", "P", "In", "Sb", "In", "P", "In", "P", "In", "P"], "positions_A": [[0.0, 0.0, 1.075], [0.0, 1.527, 3.225], [2.16, 3.054, 3.225], [2.16, 4.582, 1.075], [0.0, 0.0, 5.374], [0.0, 1.527, 7.524], [2.16, 3.054, 7.524], [2.16, 4.582, 5.374], [0.0, 6.109, 1.075], [0.0, 7.636, 3.225], [2.16, 9.164, 3.225], [2.16, 10.691, 1.075], [0.0, 6.109, 5.374], [0.0, 7.636, 7.524], [2.16, 9.164, 7.524], [2.16, 10.691, 5.374], [4.32, 0.0, 1.075], [4.32, 1.527, 3.225], [6.48, 3.054, 3.225], [6.48, 4.582, 1.075], [4.32, 0.0, 5.374], [4.32, 1.527, 7.524], [6.48, 3.054, 7.524], [6.48, 4.582, 5.374], [4.32, 6.109, 1.075], [4.32, 7.636, 3.225], [6.48, 9.164, 3.225], [6.48, 10.691, 1.075], [4.32, 6.109, 5.374], [4.32, 7.636, 7.524], [6.48, 9.164, 7.524], [6.48, 10.691, 5.374]]}, "structure_after_relaxing": {"cell_A": [[8.639, 0.0, 0.0], [0.0, 12.218, 0.0], [0.0, 0.0, 8.595]], "symbols": ["In", "As", "In", "As", "In", "As", "In", "As", "In", "As", "In", "As", "In", "As", "In", "Sb", "In", "As", "In", "As", "In", "As", "In", "P", "In", "Sb", "In", "P", "In", "P", "In", "P"], "positions_A": [[-0.054, -0.016, 1.053], [-0.035, 1.545, 3.211], [2.168, 3.041, 3.228], [2.15, 4.568, 1.055], [-0.131, 0.053, 5.391], [-0.035, 1.546, 7.534], [2.15, 3.01, 7.519], [2.153, 4.575, 5.394], [-0.024, 6.096, 1.068], [-0.063, 7.621, 3.219], [2.054, 9.149, 3.129], [2.153, 10.713, 1.033], [-0.049, 6.08, 5.382], [-0.034, 7.63, 7.527], [2.212, 9.026, 7.594], [2.154, 10.71, 5.395], [4.377, -0.027, 1.074], [4.358, 1.544, 3.211], [6.474, 3.118, 3.26], [6.489, 4.563, 1.058], [4.454, 0.039, 5.371], [4.357, 1.542, 7.532], [6.493, 3.088, 7.492], [6.488, 4.574, 5.396], [4.341, 6.053, 0.949], [4.352, 7.626, 3.22], [6.552, 9.318, 3.224], [6.489, 10.705, 1.05], [4.37, 6.041, 5.5], [4.371, 7.622, 7.529], [6.449, 9.196, 7.528], [6.49, 10.704, 5.401]]}}, "second_layer": {"material": "Hg0.3125Zn0.6875Te", "cell": "one special quasirandom structure of 32 atoms", "unstrained_a_by_Vegards_law_A": 6.228, "mean_strain_in_plane_percent": -1.91, "strain_along_growth_axis_percent": 1.46, "mean_tensile_stress_in_plane_GPa": -1.7, "mean_bond_lengths_A": {"Hg–Te": 2.786, "Zn–Te": 2.63}, "band_gap_eV": {"HSE06": 1.364, "HSE06 with spin–orbit coupling": 1.123}, "HSE06_valleys_above_conduction_edge_eV": {"Γ": [0.0], "L": [0.83, 0.79, 0.51, 0.51], "X": [1.29, 1.3, 1.03], "Δ": [1.3, 1.3, 1.05]}, "splitting_of_top_two_valence_bands_from_its_parents_under_this_strain_eV": 0.126, "small_cells_own_highest_level_above_the_valence_edge_eV": 0.004, "structure_before_relaxing": {"cell_A": [[8.639, 0.0, 0.0], [0.0, 12.218, 0.0], [0.0, 0.0, 8.91]], "symbols": ["Hg", "Te", "Zn", "Te", "Hg", "Te", "Hg", "Te", "Zn", "Te", "Hg", "Te", "Zn", "Te", "Zn", "Te", "Hg", "Te", "Zn", "Te", "Zn", "Te", "Zn", "Te", "Zn", "Te", "Zn", "Te", "Zn", "Te", "Zn", "Te"], "positions_A": [[0.0, 0.0, 1.114], [0.0, 1.527, 3.341], [2.16, 3.054, 3.341], [2.16, 4.582, 1.114], [0.0, 0.0, 5.569], [0.0, 1.527, 7.796], [2.16, 3.054, 7.796], [2.16, 4.582, 5.569], [0.0, 6.109, 1.114], [0.0, 7.636, 3.341], [2.16, 9.164, 3.341], [2.16, 10.691, 1.114], [0.0, 6.109, 5.569], [0.0, 7.636, 7.796], [2.16, 9.164, 7.796], [2.16, 10.691, 5.569], [4.32, 0.0, 1.114], [4.32, 1.527, 3.341], [6.48, 3.054, 3.341], [6.48, 4.582, 1.114], [4.32, 0.0, 5.569], [4.32, 1.527, 7.796], [6.48, 3.054, 7.796], [6.48, 4.582, 5.569], [4.32, 6.109, 1.114], [4.32, 7.636, 3.341], [6.48, 9.164, 3.341], [6.48, 10.691, 1.114], [4.32, 6.109, 5.569], [4.32, 7.636, 7.796], [6.48, 9.164, 7.796], [6.48, 10.691, 5.569]]}, "structure_after_relaxing": {"cell_A": [[8.639, 0.0, 0.0], [0.0, 12.218, 0.0], [0.0, 0.0, 8.937]], "symbols": ["Hg", "Te", "Zn", "Te", "Hg", "Te", "Hg", "Te", "Zn", "Te", "Hg", "Te", "Zn", "Te", "Zn", "Te", "Hg", "Te", "Zn", "Te", "Zn", "Te", "Zn", "Te", "Zn", "Te", "Zn", "Te", "Zn", "Te", "Zn", "Te"], "positions_A": [[-0.06, 0.03, 1.136], [0.004, 1.711, 3.353], [2.195, 3.149, 3.359], [2.173, 4.684, 1.221], [-0.054, 0.014, 5.569], [-0.109, 1.645, 7.819], [2.204, 3.178, 7.804], [2.164, 4.71, 5.47], [-0.035, 6.116, 1.113], [-0.103, 7.52, 3.357], [2.172, 9.137, 3.38], [2.158, 10.579, 1.0], [-0.034, 6.125, 5.586], [-0.0, 7.568, 7.807], [2.167, 9.07, 7.801], [2.252, 10.67, 5.708], [4.363, 0.06, 1.145], [4.327, 1.602, 3.471], [6.456, 3.157, 3.362], [6.461, 4.571, 1.108], [4.36, -0.003, 5.583], [4.443, 1.53, 7.71], [6.45, 3.175, 7.81], [6.477, 4.594, 5.594], [4.351, 6.131, 1.112], [4.429, 7.503, 3.351], [6.473, 9.098, 3.367], [6.468, 10.44, 1.119], [4.354, 6.128, 5.587], [4.318, 7.553, 7.814], [6.471, 9.073, 7.796], [6.377, 10.533, 5.573]]}}, "superlattice_before_relaxing": {"cell_A": [[8.639, 0.0, 0.0], [0.0, 12.218, 0.0], [0.0, 0.0, 35.064]], "symbols": ["In", "As", "In", "As", "In", "As", "In", "As", "In", "As", "In", "As", "In", "As", "In", "Sb", "In", "As", "In", "As", "In", "As", "In", "P", "In", "Sb", "In", "P", "In", "P", "In", "P", "In", "As", "In", "As", "In", "As", "In", "As", "In", "As", "In", "As", "In", "As", "In", "Sb", "In", "As", "In", "As", "In", "As", "In", "P", "In", "Sb", "In", "P", "In", "P", "In", "P", "Hg", "Te", "Zn", "Te", "Hg", "Te", "Hg", "Te", "Zn", "Te", "Hg", "Te", "Zn", "Te", "Zn", "Te", "Hg", "Te", "Zn", "Te", "Zn", "Te", "Zn", "Te", "Zn", "Te", "Zn", "Te", "Zn", "Te", "Zn", "Te", "Hg", "Te", "Zn", "Te", "Hg", "Te", "Hg", "Te", "Zn", "Te", "Hg", "Te", "Zn", "Te", "Zn", "Te", "Hg", "Te", "Zn", "Te", "Zn", "Te", "Zn", "Te", "Zn", "Te", "Zn", "Te", "Zn", "Te", "Zn", "Te"], "positions_A": [[8.585, 12.202, 1.053], [8.605, 1.545, 3.211], [2.168, 3.041, 3.228], [2.15, 4.568, 1.055], [8.509, 0.053, 5.391], [8.604, 1.546, 7.534], [2.15, 3.01, 7.519], [2.153, 4.575, 5.394], [8.616, 6.096, 1.068], [8.577, 7.621, 3.219], [2.054, 9.149, 3.129], [2.153, 10.713, 1.033], [8.591, 6.08, 5.382], [8.606, 7.63, 7.527], [2.212, 9.026, 7.594], [2.154, 10.71, 5.395], [4.377, 12.191, 1.074], [4.358, 1.544, 3.211], [6.474, 3.118, 3.26], [6.489, 4.563, 1.058], [4.454, 0.039, 5.371], [4.357, 1.542, 7.532], [6.493, 3.088, 7.492], [6.488, 4.574, 5.396], [4.341, 6.053, 0.949], [4.352, 7.626, 3.22], [6.552, 9.318, 3.224], [6.489, 10.705, 1.05], [4.37, 6.041, 5.5], [4.371, 7.622, 7.529], [6.449, 9.196, 7.528], [6.49, 10.704, 5.401], [8.585, 12.202, 9.648], [8.605, 1.545, 11.807], [2.168, 3.041, 11.824], [2.15, 4.568, 9.651], [8.509, 0.053, 13.986], [8.604, 1.546, 16.129], [2.15, 3.01, 16.114], [2.153, 4.575, 13.99], [8.616, 6.096, 9.664], [8.577, 7.621, 11.815], [2.054, 9.149, 11.724], [2.153, 10.713, 9.628], [8.591, 6.08, 13.978], [8.606, 7.63, 16.123], [2.212, 9.026, 16.19], [2.154, 10.71, 13.991], [4.377, 12.191, 9.669], [4.358, 1.544, 11.807], [6.474, 3.118, 11.855], [6.489, 4.563, 9.653], [4.454, 0.039, 13.966], [4.357, 1.542, 16.128], [6.493, 3.088, 16.087], [6.488, 4.574, 13.992], [4.341, 6.053, 9.544], [4.352, 7.626, 11.815], [6.552, 9.318, 11.82], [6.489, 10.705, 9.646], [4.37, 6.041, 14.096], [4.371, 7.622, 16.124], [6.449, 9.196, 16.123], [6.49, 10.704, 13.997], [8.579, 0.03, 18.327], [0.004, 1.711, 20.544], [2.195, 3.149, 20.55], [2.173, 4.684, 18.412], [8.586, 0.014, 22.76], [8.531, 1.645, 25.01], [2.204, 3.178, 24.995], [2.164, 4.71, 22.661], [8.604, 6.116, 18.304], [8.537, 7.52, 20.548], [2.172, 9.137, 20.571], [2.158, 10.579, 18.191], [8.605, 6.125, 22.777], [8.639, 7.568, 24.998], [2.167, 9.07, 24.992], [2.252, 10.67, 22.899], [4.363, 0.06, 18.336], [4.327, 1.602, 20.662], [6.456, 3.157, 20.553], [6.461, 4.571, 18.299], [4.36, 12.215, 22.774], [4.443, 1.53, 24.901], [6.45, 3.175, 25.001], [6.477, 4.594, 22.785], [4.351, 6.131, 18.303], [4.429, 7.503, 20.542], [6.473, 9.098, 20.558], [6.468, 10.44, 18.31], [4.354, 6.128, 22.778], [4.318, 7.553, 25.005], [6.471, 9.073, 24.987], [6.377, 10.533, 22.764], [8.579, 0.03, 27.264], [0.004, 1.711, 29.48], [2.195, 3.149, 29.487], [2.173, 4.684, 27.349], [8.586, 0.014, 31.696], [8.531, 1.645, 33.947], [2.204, 3.178, 33.932], [2.164, 4.71, 31.598], [8.604, 6.116, 27.241], [8.537, 7.52, 29.485], [2.172, 9.137, 29.508], [2.158, 10.579, 27.128], [8.605, 6.125, 31.713], [8.639, 7.568, 33.934], [2.167, 9.07, 33.929], [2.252, 10.67, 31.836], [4.363, 0.06, 27.272], [4.327, 1.602, 29.599], [6.456, 3.157, 29.49], [6.461, 4.571, 27.236], [4.36, 12.215, 31.71], [4.443, 1.53, 33.838], [6.45, 3.175, 33.937], [6.477, 4.594, 31.721], [4.351, 6.131, 27.24], [4.429, 7.503, 29.479], [6.473, 9.098, 29.494], [6.468, 10.44, 27.247], [4.354, 6.128, 31.714], [4.318, 7.553, 33.942], [6.471, 9.073, 33.924], [6.377, 10.533, 31.701]]}, "superlattice_after_relaxing": {"cell_A": [[8.639, 0.0, 0.0], [0.0, 12.218, 0.0], [0.0, 0.0, 35.064]], "symbols": ["In", "As", "In", "As", "In", "As", "In", "As", "In", "As", "In", "As", "In", "As", "In", "Sb", "In", "As", "In", "As", "In", "As", "In", "P", "In", "Sb", "In", "P", "In", "P", "In", "P", "In", "As", "In", "As", "In", "As", "In", "As", "In", "As", "In", "As", "In", "As", "In", "Sb", "In", "As", "In", "As", "In", "As", "In", "P", "In", "Sb", "In", "P", "In", "P", "In", "P", "Hg", "Te", "Zn", "Te", "Hg", "Te", "Hg", "Te", "Zn", "Te", "Hg", "Te", "Zn", "Te", "Zn", "Te", "Hg", "Te", "Zn", "Te", "Zn", "Te", "Zn", "Te", "Zn", "Te", "Zn", "Te", "Zn", "Te", "Zn", "Te", "Hg", "Te", "Zn", "Te", "Hg", "Te", "Hg", "Te", "Zn", "Te", "Hg", "Te", "Zn", "Te", "Zn", "Te", "Hg", "Te", "Zn", "Te", "Zn", "Te", "Zn", "Te", "Zn", "Te", "Zn", "Te", "Zn", "Te", "Zn", "Te"], "positions_A": [[8.58, 12.125, 1.155], [8.591, 1.533, 3.243], [2.158, 3.006, 3.25], [2.137, 4.63, 1.173], [8.512, 0.035, 5.414], [8.599, 1.551, 7.534], [2.145, 3.012, 7.523], [2.151, 4.563, 5.4], [8.573, 6.066, 1.112], [8.56, 7.621, 3.227], [2.046, 9.129, 3.037], [2.133, 10.668, 0.926], [8.588, 6.062, 5.384], [8.6, 7.618, 7.524], [2.207, 9.018, 7.561], [2.151, 10.678, 5.335], [4.37, 12.071, 1.148], [4.363, 1.533, 3.195], [6.475, 3.126, 3.205], [6.495, 4.481, 0.943], [4.442, 0.032, 5.363], [4.347, 1.54, 7.518], [6.482, 3.086, 7.462], [6.479, 4.565, 5.363], [4.372, 5.978, 1.048], [4.36, 7.641, 3.243], [6.553, 9.327, 3.228], [6.498, 10.641, 1.024], [4.363, 6.033, 5.51], [4.364, 7.608, 7.541], [6.44, 9.18, 7.516], [6.483, 10.705, 5.406], [8.577, 12.193, 9.631], [8.6, 1.517, 11.792], [2.163, 3.01, 11.793], [2.146, 4.567, 9.65], [8.505, 0.038, 13.982], [8.593, 1.629, 16.044], [2.148, 3.036, 15.987], [2.145, 4.61, 13.906], [8.611, 6.094, 9.674], [8.579, 7.642, 11.81], [2.049, 9.181, 11.718], [2.147, 10.71, 9.598], [8.591, 6.104, 13.975], [8.593, 7.483, 16.22], [2.199, 8.856, 16.155], [2.141, 10.673, 14.045], [4.371, 12.182, 9.645], [4.352, 1.509, 11.796], [6.468, 3.09, 11.821], [6.482, 4.558, 9.634], [4.446, 0.001, 13.962], [4.361, 1.634, 16.02], [6.488, 3.143, 15.976], [6.486, 4.619, 13.91], [4.335, 6.056, 9.574], [4.337, 7.644, 11.84], [6.544, 9.32, 11.794], [6.482, 10.7, 9.624], [4.359, 6.045, 14.119], [4.371, 7.506, 16.22], [6.449, 9.029, 16.01], [6.491, 10.677, 13.994], [8.588, 0.135, 18.117], [0.025, 1.689, 20.489], [2.208, 3.151, 20.545], [2.188, 4.655, 18.343], [8.58, 0.019, 22.714], [8.544, 1.626, 24.999], [2.214, 3.165, 24.992], [2.162, 4.71, 22.657], [8.605, 6.14, 18.256], [8.555, 7.517, 20.54], [2.19, 9.131, 20.677], [2.184, 10.645, 18.334], [8.609, 6.137, 22.774], [8.643, 7.575, 25.004], [2.172, 9.074, 25.043], [2.252, 10.686, 22.967], [4.361, 0.244, 18.166], [4.326, 1.586, 20.663], [6.472, 3.107, 20.62], [6.452, 4.607, 18.404], [4.363, 12.215, 22.777], [4.461, 1.529, 24.911], [6.477, 3.167, 25.01], [6.488, 4.597, 22.808], [4.357, 6.22, 18.175], [4.423, 7.476, 20.517], [6.47, 9.071, 20.588], [6.449, 10.551, 18.406], [4.357, 6.121, 22.768], [4.323, 7.555, 25.0], [6.474, 9.081, 25.01], [6.379, 10.529, 22.781], [8.581, 0.036, 27.274], [0.016, 1.739, 29.485], [2.208, 3.184, 29.525], [2.175, 4.679, 27.353], [8.576, -0.013, 31.642], [8.567, 1.571, 33.958], [2.205, 3.232, 34.1], [2.167, 4.695, 31.68], [8.606, 6.11, 27.23], [8.534, 7.501, 29.487], [2.181, 9.091, 29.52], [2.165, 10.584, 27.169], [8.604, 6.124, 31.723], [8.628, 7.732, 33.857], [2.166, 9.26, 34.016], [2.261, 10.688, 31.801], [4.369, 0.073, 27.293], [4.339, 1.637, 29.609], [6.473, 3.186, 29.522], [6.469, 4.565, 27.244], [4.361, 12.23, 31.691], [4.42, 1.482, 33.877], [6.477, 3.115, 34.011], [6.48, 4.576, 31.787], [4.356, 6.116, 27.218], [4.443, 7.475, 29.468], [6.474, 9.09, 29.53], [6.471, 10.443, 27.28], [4.359, 6.132, 31.718], [4.33, 7.706, 33.861], [6.474, 9.303, 34.137], [6.363, 10.542, 31.729]]}, "run_times": ["r²SCAN+rVV10 relaxation of a strained layer in VASP, 2 runs (32 atoms): 3,285 to 3,549 s each on 16 vCPUs (Intel Xeon).", "r²SCAN and HSE06 levels of a strained layer in VASP, 2 runs (32 atoms): 2,094 to 3,422 s each on 16 vCPUs (Intel Xeon).", "r²SCAN levels of a strained layer, without and with spin–orbit coupling, in VASP, 2 runs (32 atoms): 712 to 743 s each on 16 vCPUs (AMD EPYC).", "r²SCAN relaxation of the superlattice in VASP (128 atoms): 4,713 s on 60 vCPUs (AMD EPYC)."]}